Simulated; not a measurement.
{"formula": "Cd5OS4", "space_group": "I-4m2", "property": "Bader charges", "method": {"name": "r²SCAN, with Bader's analysis of the density", "program": "our DFT code", "known_error": "In our tests on over 100 crystals, our DFT code's and VASP's mean charges of an element differed by 0.01 e in the median, and by about 0.3 e at most, in perchlorates, where our DFT code's match a calculation with all the electrons."}, "notes": ["Sites are numbered by element in the order of the structure's list, and are given only where an element's atoms differ by 0.05 e or more.", "A Bader charge is not an oxidation state: in a salt it's usually smaller, and in an alloy it also counts how the atoms share the space.", "Our own script averages the atoms' charges, and gives any maximum of the density on a bond between two like atoms of a non-metal or metalloid to those atoms.", "The remaining notes are on the crystal's structure and ground state.", "The gap of an oxide of Zn, Cd, In or tetravalent Sn in r²SCAN is often half the real one."], "structure": {"cell": {"a": 4.093, "c": 27.639}, "sites": [["Cd", "2a", 0, 0, 0], ["Cd", "4e", 0, 0, 0.2165], ["Cd", "4e", 0, 0, 0.3913], ["O", "2c", 0, 0.5, 0.25], ["S", "4f", 0, 0.5, 0.0543], ["S", "4f", 0, 0.5, 0.6627]], "relaxed_in": "r²SCAN", "starting_structure": "a calculated one, made by putting other elements into a structure from the Materials Project or the Crystallography Open Database and relaxing it with the learned potential PET-OMat"}, "values": {"mean_charges_e": {"Cd": 0.99, "O": -1.2, "S": -0.94}, "charges_of_unlike_sites_e": {"Cd1": 0.94, "Cd2": 1.07, "Cd3": 0.94}, "mean_basin_volumes_Å3": {"Cd": 19.8, "O": 15.8, "S": 29.2}}, "ground_state": {"method": "r²SCAN", "program": "our DFT code", "energy_above_hull_meV_per_atom": 48, "magnetic_order": "none"}, "run_times": {"this_property": ["Our DFT code, r²SCAN single point with Bader charges (10 atoms, 243 k-points): 17 s on 4 vCPUs (AMD EPYC)."]}}